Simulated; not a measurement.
{"formula": "SrAu2In4", "space_group": "Cmmm", "property": "relaxed structure and formation energy", "method": {"name": "r²SCAN", "program": "dft", "known_error": "On alloys and other crystals with few anions or none in our tests, it missed measured formation enthalpies by 0.05 eV per atom and volumes by 1.5% on average. Its competing phases and elements may have used any of our builds. Put on one zero, their energies agreed within 0.13 meV per atom in nine of ten, but about one magnetic run in fifty ended in another state."}, "notes": ["A learned potential took the relaxation's first steps, and DFT finished it. No distortion of lower symmetry was looked for, except any that an order of spins or orbitals brings, so the crystal may be unstable against one.", "The values with spin–orbit coupling rest on a further run, with no atom moved. All the others leave it out.", "The hull is built from a list of measured and predicted phases of these elements, in the same method. Most of those were relaxed by a learned potential and then loosely by DFT, which in a few left the potential's cell as it was.", "In our tests the cohesive energies of 22 transition metals missed by 0.4 eV per atom on average, and a compound carries its elements' errors in proportion.", "The states at the Fermi level are averaged over about 0.1 eV.", "A label such as In1 counts that element's sites, in the structure's order.", "The formation energy is relative to fcc Sr (ferromagnetic in r²SCAN, unlike the real metal; the moments lower that metal by about 8 meV per Sr atom), fcc Au and tetragonal In."], "values": {"formation_energy_eV_per_atom": -0.434, "energy_above_hull_meV_per_atom": 79, "cohesive_energy_eV_per_atom": 3.04, "band_gap_eV": 0.0, "states_at_fermi_level_per_eV_per_atom": 0.31, "unenhanced_sommerfeld_coefficient_mJ_per_K2_per_mol_of_atoms": 0.74, "density_g_per_cm3": 8.92, "volume_Å3_per_atom": 25.03, "magnetic_order": "none", "formation_energy_with_spin_orbit_eV_per_atom": -0.438, "band_gap_with_spin_orbit_eV": 0.0, "states_at_fermi_level_with_spin_orbit_per_eV_per_atom": 0.31, "dimensions_of_bonding": 3, "is_polar": false, "nearest_neighbours_Å": {"Au–Au": 2.71, "Au–In": 2.85, "Sr–Au": 3.44}, "neighbours": {"Sr": "8 Au at 3.44 Å and 8 In (4 at 3.82 and 4 at 3.91 Å)", "Au": "1 Au at 2.71 Å, 4 In (2 at 2.85 and 2 at 2.89 Å) and 4 Sr at 3.44 Å", "In1": "2 Au at 2.89 Å, 8 In (4 at 3.16, 2 at 3.26 and 2 at 3.32 Å) and 2 Sr at 3.91 Å", "In2": "2 Au at 2.85 Å (104° apart), 8 In (4 at 3.16, 2 at 3.32 and 2 at 3.41 Å) and 2 Sr at 3.82 Å"}, "lowest_mixture_of_other_formulas": [{"formula": "Sr4Au9In13", "space_group": "P-6m2", "share_of_atoms": 0.413, "formation_energy_eV_per_atom": -0.555, "structure_is_from": "the Materials Project"}, {"formula": "SrAuIn3", "space_group": "I4mm", "share_of_atoms": 0.397, "formation_energy_eV_per_atom": -0.565, "structure_is_from": "the Materials Project"}, {"formula": "AuIn2", "space_group": "Fm-3m", "share_of_atoms": 0.191, "formation_energy_eV_per_atom": -0.312, "structure_is_from": "the Materials Project"}], "energy_above_that_mixture_meV_per_atom": 79}, "structure": {"cell": {"a": 4.486, "b": 17.555, "c": 4.449}, "sites": [["Sr", "2a", 0, 0, 0], ["Au", "4j", 0, 0.4229, 0.5], ["In", "4i", 0, 0.3174, 0], ["In", "4j", 0, 0.1769, 0.5]], "relaxed_in": "r²SCAN", "before_relaxation": {"source": "a calculated one from the Alexandria database", "space_group": "Cmmm", "cell": {"a": 4.523, "b": 17.716, "c": 4.527}, "sites": [["Sr", "2a", 0, 0, 0], ["Au", "4j", 0, 0.4231, 0.5], ["In", "4i", 0, 0.3179, 0], ["In", "4j", 0, 0.1786, 0.5]]}}, "notes_on_the_results": {"notes": ["Another structure of this formula, one from Alexandria in space group Pnma, lies 70 meV per atom below the crystal. That structure has a formation energy of −0.503 eV per atom and 23.9 Å³ per atom, and is listed with 28 atoms in its primitive cell. On its own mesh of k-points, that structure's gap is zero in r²SCAN.", "No moments survive from a start with parallel spins."]}, "run_times": {"relaxation_and_ground_state": ["The learned potential PET-MAD, first guess at the structure, which DFT may not use (7 atoms): 17 s on 4 vCPUs (Intel Xeon).", "r²SCAN single point, 4 runs (7 atoms): from 10 s (196 k-points, light settings) to 20 s (196 k-points, spin-polarised, light settings) on 4 vCPUs (AMD EPYC), summing to 57 s.", "r²SCAN relaxation, 2 runs (7 atoms, 5 steps): 9 s (224 k-points) and 15 s (512 k-points) on 16 vCPUs (AMD EPYC).", "r²SCAN single point with band energies (7 atoms, 280 k-points, bands at 238 k-points): 12 s on 16 vCPUs (AMD EPYC).", "r²SCAN single point with density of states (7 atoms, 100 k-points, 800-point k-mesh for the density of states): 25 s on 4 vCPUs (AMD EPYC).", "r²SCAN+SOC single point with density of states (7 atoms, 100 k-points, 800-point k-mesh for the density of states): 18 s on 16 vCPUs (AMD EPYC).", "Together these used 21 vCPU-minutes."]}}